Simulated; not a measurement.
{"formula": "Hf3TiSn2C2", "space_group": "P3m1", "property": "orbital make-up of the electronic states", "method": {"name": "r²SCAN, with Löwdin's projections of the states", "program": "our DFT code", "known_error": "In our tests on 61 crystals, our DFT code and VASP agreed within 0.05 eV on a centre and 1 point on a share nine times in ten, but another choice of orbitals often changes a share by 10 to 60% of itself, and typically moves a centre by 0.1 eV, or by 0.3 for an early metal's d and 0.7 for a metal's p."}, "notes": ["Our DFT code projects the states on free atoms' orbitals, made orthogonal by Löwdin's method, and our own script averages over energy, so counts and shares are approximate.", "A shell's centre is the mean energy of the middle 80% of its filled states, over all its element's atoms, and its marks are the means around their 10% and 90% points. Its count includes its share of the bonds, so a formally empty shell has one too.", "Energies are from the Fermi level, and states are counted down to −17 eV. A shell may have gaps between its marks, so its centre is a mean and needn't be a level. Weight in a distant band can pull a mark far out, and the centre too.", "Densities of states are of both spins, and are converged to about 5%, except beside narrow peaks and in dips. Those at the Fermi level are averaged over about 0.1 eV, so beside a steep edge they take in its tail.", "The rest of the states lies in shells that aren't named, such as most elements' outer s, or in no orbital, as between the atoms. Most metals' empty p shells aren't projected on, so their neighbours' counts and shares take in part of that weight.", "These states are calculated without spin–orbit coupling, which would split Hf 5d and Sn 5p."], "structure": {"cell": {"a": 3.294, "c": 14.254}, "sites": [["Hf", "1a", 0, 0, 0], ["Hf", "1a", 0, 0, 0.3366], ["Hf", "1b", "1/3", "2/3", 0.51], ["Ti", "1b", "1/3", "2/3", 0.8378], ["Sn", "1a", 0, 0, 0.679], ["Sn", "1b", "1/3", "2/3", 0.1685], ["C", "1c", "2/3", "1/3", 0.4234], ["C", "1c", "2/3", "1/3", 0.9136]], "relaxed_in": "r²SCAN", "starting_structure": "a calculated one from the Open Quantum Materials Database"}, "values": {"filled_shells": {"Hf 5d": {"electrons_per_atom": 3.0, "centre_eV": null, "lower_mark_eV": null, "upper_mark_eV": -0.7}, "Ti 3d": {"electrons_per_atom": 2.8, "centre_eV": -2.5, "lower_mark_eV": -6.4, "upper_mark_eV": -0.5}, "Sn 5s": {"electrons_per_atom": 1.4, "centre_eV": -7.86, "lower_mark_eV": -10.4, "upper_mark_eV": -3.6}, "Sn 5p": {"electrons_per_atom": 2.8, "centre_eV": -3.43, "lower_mark_eV": null, "upper_mark_eV": -1.5}, "C 2p": {"electrons_per_atom": 3.3, "centre_eV": -3.88, "lower_mark_eV": -5.5, "upper_mark_eV": -2.8}}, "states_at_the_fermi_level_per_eV_per_atom": 0.4, "mean_states_per_eV_per_atom_in_ranges_from_the_fermi_level": {"−1.5 to 0 eV": 0.3, "−0.3 to 0 eV": 0.31, "0 to 0.3 eV": 0.43, "0 to 1.5 eV": 0.51}, "shares_at_the_fermi_level_percent": {"Hf 5d": 49, "Ti 3d": 26, "Sn 5p": 14, "C 2p": 4, "Sn 5s": 1, "the rest": 6}, "states_at_the_fermi_level_per_eV_per_atom_of_its_element": {"Hf 5d": 0.53, "Ti 3d": 0.83, "Sn 5s": 0.024, "Sn 5p": 0.22, "C 2p": 0.06}}, "ground_state": {"method": "r²SCAN", "program": "our DFT code", "energy_above_hull_meV_per_atom": 14, "magnetic_order": "none"}, "notes_on_the_results": {"notes": ["Part of Hf 5d lies far down, among the s bands, which pull its lower mark down to −8.7 eV, and can pull its centre too, which comes out at −3.32 eV, so neither is given as a value.", "Part of Sn 5p lies far down, among the s bands, which pull its lower mark down to −7.7 eV, so that isn't given as a value.", "Within 1.5 eV of the Fermi level the density of states, per eV and atom and averaged over about 0.1 eV, is highest (0.65) at +1.30 eV. Within 1.5 eV of the Fermi level it is lowest (0.25) at −0.95 eV."]}, "run_times": {"this_property": ["Our DFT code, r²SCAN single point with density of states (8 atoms, 432 k-points, 2,645-point k-mesh for the density of states): 27 s on 16 vCPUs (AMD EPYC)."]}}